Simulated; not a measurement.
{"formula": "Cs4Ag2SbP", "space_group": "Amm2", "property": "spin–orbit splittings at the band edges", "method": {"name": "r²SCAN with spin–orbit coupling", "program": "dft", "known_error": "In our tests on 11 semiconductors with no atom heavier than tellurium, r²SCAN's split-off energies were typically 5% under the measured ones (in Carrier and Wei, arXiv:cond-mat/0403409), while its gaps are usually too narrow, and its spin splittings have had only one test against measurement (Sakano et al., arXiv:1205.3005)."}, "notes": ["The bands, and so the gap, were made self-consistent with spin–orbit coupling, with no atom moved.", "Coordinates of k are in the reciprocal axes of the conventional cell.", "The remaining notes are on the crystal's structure and ground state.", "The gap in r²SCAN+rVV10 is typically 20 to 30% too narrow, by our tests."], "values": {"r²SCAN_gap_without_the_coupling_eV": 1.3, "r²SCAN_gap_with_the_coupling_eV": 1.29, "valence_top_at": "Γ", "conduction_bottom_at": "zone-boundary point k = (0, 0.5, 0.5)", "valence_spin_splitting_meV": 0, "valence_spin_splitting_coefficient_α_eV_Å": 0.08, "conduction_spin_splitting_meV": 0, "conduction_spin_splitting_coefficient_α_eV_Å": 0.07}, "structure": {"cell": {"a": 6.588, "b": 11.25, "c": 8.079}, "sites": [["Cs", "4d", 0, 0.1643, 0], ["Cs", "4e", 0.5, 0.1743, 0.3], ["Ag", "4c", 0.2766, 0, 0.6745], ["Sb", "2a", 0, 0, 0.4297], ["P", "2b", 0.5, 0, 0.914]], "relaxed_in": "r²SCAN+rVV10", "starting_structure": "a calculated one from the Open Quantum Materials Database"}, "ground_state": {"method": "r²SCAN+rVV10", "program": "dft", "energy_above_hull_meV_per_atom": 11, "magnetic_order": "none"}, "notes_on_the_results": {"notes": ["Without the coupling, neither edge is a threefold level that lies clear of the other bands, so no split-off energy is given.", "Spins at the valence edge: the band's two branches lie within 1 meV of each other. Near Γ they part by 2αk, with a linear coefficient α of 0.08 eV Å along [0 1 0] and next to nothing across it. The spins keep mostly to one axis, along [1 0 0]. Their component along it makes up 97% of their squared length, with each direction of k weighted by its splitting squared. Rashba's pattern makes up 68% of the spins' squared length, with the same weights.", "Spins at the conduction edge: the band's two branches lie within 1 meV of each other. Near the zone-boundary point k = (0, 0.5, 0.5) they part by 2αk, with a linear coefficient α of 0.07 eV Å along [1 0 0], under 0.05 roughly along [0 1 −3], and next to nothing at right angles to both. The spins mix Rashba's pattern with Dresselhaus's. Their component along any one axis makes up at most 87% of their squared length, with each direction of k weighted by its splitting squared. The points that are equivalent to it, or nearly, have other axes, and over them all the share is 49%. Rashba's pattern makes up 80% of the spins' squared length, with the same weights."]}, "run_times": {"this_property": ["r²SCAN single point, 2 runs (8 atoms): 12 s (36 k-points) and 25 s (144 k-points) on 4 vCPUs (Intel Xeon).", "r²SCAN single point with band energies, 3 runs (8 atoms, 36 k-points): from 10 s (bands at 9 k-points) to 31 s (bands at 56 k-points) on 4 vCPUs, summing to 54 s.", "r²SCAN+SOC single point with band energies (8 atoms, 36 k-points, with a search for the band edges over many further k-points): 37 s on 16 vCPUs (Intel Xeon).", "Together these used 16 vCPU-minutes."]}}